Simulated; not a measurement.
{"formula": "Ba3CeScS6", "space_group": "R-3c", "property": "altermagnetism and spin splitting", "method": {"name": "r²SCAN+rVV10", "program": "dft", "known_error": "Its classing of a given order agreed with a second analysis for all 137 antiferromagnets in our tests, so it is as sure as the calculated order and structure."}, "notes": ["These values belong to the calculated collinear order, which may well not be the real one, and another order would have others.", "In the calculated order, spins are opposed in half of the Ce–Ce pairs at 7.04 Å and in half at 7.37 Å. The real crystal's pattern can be another.", "The remaining notes are on the crystal's structure and ground state.", "r²SCAN leaves the 4f electron of trivalent Ce at the Fermi level, which can make an insulator a metal. A partly filled 4f shell has several states in r²SCAN, and a calculation can end in one that is up to 0.1 eV per atom above the lowest.", "Beside the open 4f shell of trivalent Ce, Eu or Yb, the gap in r²SCAN+rVV10 usually opens at the 4f levels, and was 4 to 8 times too narrow in our tests on five oxides.", "r²SCAN+rVV10 can choose the wrong magnetic order, or give one to a crystal that really has none."], "structure": {"cell": {"a": 12.092, "c": 14.082}, "sites": [["Ba", "18e", 0.3754, 0, 0.25], ["Ce", "6a", 0, 0, 0.25], ["Sc", "6b", 0, 0, 0], ["S", "36f", 0.0242, 0.1821, 0.3885]], "relaxed_in": "r²SCAN+rVV10", "starting_structure": "a guess, made by putting other elements into another crystal's structure, and relaxing or resizing it with learned potentials"}, "values": {"is_altermagnet": false, "largest_spin_moment_within_a_sphere_μB": 0.97}, "ground_state": {"method": "r²SCAN+rVV10", "program": "dft", "energy_above_hull_meV_per_atom": 0, "magnetic_order": "antiferromagnetic"}, "notes_on_the_results": {"notes": ["It isn't an altermagnet, since a translation takes one spin's atoms to the other's, which makes the two spins' bands the same at every k-point. None of the orders that were searched is one."]}}